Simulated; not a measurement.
{"formula": "Ni4IrSn", "space_group": "C2/m", "property": "relaxed structure and formation energy", "method": {"name": "r²SCAN", "program": "dft", "known_error": "On magnetic metals in our tests, it missed measured formation enthalpies by 0.08 eV per atom and volumes by 2% on average. Its competing phases and elements may have used any of our builds. Put on one zero, their energies agreed within 0.13 meV per atom in nine of ten, but about one magnetic run in fifty ended in another state."}, "notes": ["A learned potential took the relaxation's first steps, and DFT finished it. No distortion of lower symmetry was looked for, except any that an order of spins or orbitals brings, so the crystal may be unstable against one.", "The values with spin–orbit coupling rest on a further run, with no atom moved and the spins started along c. All the others leave it out.", "The hull is built from a list of measured and predicted phases of these elements, in the same method. Most of those were relaxed by a learned potential and then loosely by DFT, which in a few left the potential's cell as it was.", "In our tests the cohesive energies of 22 transition metals missed by 0.4 eV per atom on average, and a compound carries its elements' errors in proportion.", "The states at the Fermi level are averaged over about 0.1 eV.", "A label such as Ni1 counts that element's sites, in the structure's order.", "The formation energy is relative to ferromagnetic fcc Ni, fcc Ir and grey Sn.", "Our list of phases has no other structure of this formula, so none was compared.", "r²SCAN puts grey tin, the reference for Sn, about 0.1 eV per atom too far below white tin, the metal (against the real difference in Mehl et al., arXiv:2010.07168). So a metal's formation energy can be about 0.1 eV too high for each Sn atom, as our fit to measured intermetallics also finds, with a wide scatter. That changes its energy above the hull only where elemental Sn is a competing phase."], "caution": "Some of these results are doubtful; see the notes after them.", "structure": {"cell": {"a": 4.49, "b": 7.807, "c": 4.465, "beta": 105.74}, "sites": [["Ni", "4g", 0, 0.324, 0], ["Ni", "4h", 0, 0.1669, 0.5], ["Ir", "2a", 0, 0, 0], ["Sn", "2d", 0, 0.5, 0.5]], "relaxed_in": "r²SCAN", "before_relaxation": {"source": "a calculated one from the Alexandria database", "space_group": "C2/m", "cell": {"a": 4.522, "b": 7.915, "c": 4.509, "beta": 105.54}, "sites": [["Ni", "4g", 0, 0.3232, 0], ["Ni", "4h", 0, 0.1667, 0.5], ["Ir", "2a", 0, 0, 0], ["Sn", "2d", 0, 0.5, 0.5]]}}, "values": {"formation_energy_eV_per_atom": -0.026, "energy_above_hull_meV_per_atom": 71, "cohesive_energy_eV_per_atom": 4.86, "band_gap_eV": 0.0, "states_at_fermi_level_per_eV_per_atom": 0.75, "unenhanced_sommerfeld_coefficient_mJ_per_K2_per_mol_of_atoms": 1.76, "density_g_per_cm3": 12.03, "volume_Å3_per_atom": 12.55, "magnetic_order": "antiferromagnetic", "kind_of_order_is_decided_in_this_method": false, "net_moment_μB_per_formula_unit": 0.0, "formation_energy_with_spin_orbit_eV_per_atom": -0.031, "band_gap_with_spin_orbit_eV": 0.0, "states_at_fermi_level_with_spin_orbit_per_eV_per_atom": 0.87, "dimensions_of_bonding": 3, "is_polar": false, "nearest_neighbours_Å": {"Ni–Ni": 2.52, "Ni–Ir": 2.53, "Ni–Sn": 2.6}, "neighbours": {"Ni1": "7 Ni at 2.52 to 2.75 Å, 3 Ir (1 at 2.53 and 2 at 2.63 Å) and 2 Sn at 2.62 Å [cuboctahedron]", "Ni2": "7 Ni at 2.55 to 2.70 Å, 2 Ir at 2.58 Å and 3 Sn at 2.60 Å [cuboctahedron]", "Ir": "10 Ni (2 at 2.53, 4 at 2.58 and 4 at 2.63 Å) and 2 Sn at 2.70 Å [cuboctahedron]", "Sn": "10 Ni (6 at 2.60 and 4 at 2.62 Å) and 2 Ir at 2.70 Å [cuboctahedron]"}, "lowest_mixture_of_other_formulas": [{"formula": "Ni3Sn2", "space_group": "Pnma", "share_of_atoms": 0.417, "formation_energy_eV_per_atom": -0.215, "structure_is_from": "the Materials Project"}, {"formula": "NiIr", "space_group": "I4_1/amd", "share_of_atoms": 0.333, "formation_energy_eV_per_atom": -0.021, "structure_is_from": "Alexandria"}, {"formula": "Ni", "share_of_atoms": 0.25}], "energy_above_that_mixture_meV_per_atom": 71}, "notes_on_the_results": {"notes": ["The magnetic order is undecided, since the lowest states are too close to rank with confidence. DFT often gives a metal weak moments that the real one lacks, so this one's may not be real.", "The moments vanish in a run with spin–orbit coupling, so the magnetic order that is given may exist only without it."]}, "run_times": {"relaxation_and_ground_state": ["The learned potential PET-OMat, first guess at the structure, which DFT may not use (6 atoms): 7 s on 4 vCPUs (AMD EPYC).", "r²SCAN single point, 5 runs (6 atoms): from 8 s (8×8×8 k-mesh, light settings) to 32 s (8×8×8 k-mesh, spin-polarised, light settings) on 4 vCPUs (AMD EPYC), summing to 94 s.", "r²SCAN single point, 5 runs (spin-polarised): from 13 s (12 atoms, 256 k-points, light settings) to 40 s (12 atoms, 675 k-points) on 16 vCPUs, summing to 1.8 min.", "r²SCAN relaxation, 2 runs (spin-polarised): 18 s (6 atoms, 525 k-points, 6 steps) and 58 s (12 atoms, 675 k-points, 4 steps) on 16 vCPUs (AMD EPYC).", "r²SCAN single point, 8 runs (12 atoms, 256 k-points, spin-polarised, light settings): 32 to 78 s each on 16 vCPUs (AMD EPYC), summing to 7.5 min.", "r²SCAN single point with band energies (12 atoms, 675 k-points, bands at 398 k-points, spin-polarised): 61 s on 16 vCPUs (AMD EPYC).", "r²SCAN single point with density of states (12 atoms, 147 k-points, 1,176-point k-mesh for the density of states, spin-polarised): 26 s on 16 vCPUs (AMD EPYC).", "r²SCAN+SOC single point with density of states, 2 runs (12 atoms, 147 k-points, 1,176-point k-mesh for the density of states): 1.9 to 2.3 min each on 16 vCPUs (AMD EPYC).", "r²SCAN+SOC single point with density of states (12 atoms, 147 k-points, 1,176-point k-mesh for the density of states): 8.8 min on 32 vCPUs (AMD EPYC).", "Together these used 9.1 vCPU-hours."]}}